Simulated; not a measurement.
{"formula": "C2H8Cl5Hg2N", "space_group": "P2_1/c", "property": "electric field gradients and quadrupole couplings", "method": {"name": "r²SCAN+rVV10", "program": "dft", "known_error": "These runs use's own PAW data, which differ from the ground state's."}, "notes": ["The gradients are for atoms at rest. Vzz is the tensor's principal value of largest size. A coupling is the size of eQVzz/h, for the isotope's tabulated quadrupole moment Q (Stone, IAEA, INDC(NDS)-0833, 2021). A site's number counts its element's sites in the structure's order.", "Spin–orbit coupling is left out, which can move the gradients at and beside Hg. In our tests it moved some heavy elements' by next to nothing, and Bi's in Bi₂Se₃ by over half.", "Our tests had no ²H, and no ¹⁴N in a molecule. Where water or a CH₃, NH₃ or NH₄ group turns, a measured coupling is an average, and can be far smaller.", "The remaining notes are on the crystal's structure and ground state.", "The gap in r²SCAN+rVV10 is typically 20 to 30% too narrow, by our tests."], "caution": "Some of these results are doubtful; see the notes after them.", "structure": {"cell": {"a": 10.381, "b": 6.867, "c": 16.427, "beta": 112.01}, "sites": [["N", "4e", 0.0984, 0.1863, 0.1535], ["H", "4e", -0.0074, 0.5508, 0.6803], ["H", "4e", 0.0377, 0.1819, 0.5293], ["H", "4e", 0.0795, 0.6007, 0.6073], ["H", "4e", 0.0438, 0.2144, 0.6747], ["H", "4e", 0.079, 0.537, 0.4295], ["H", "4e", 0.1925, 0.1746, 0.0606], ["H", "4e", 0.1964, 0.0921, 0.6091], ["H", "4e", 0.1898, 0.1556, 0.2055], ["Hg", "4e", 0.3347, 0.6158, 0.9068], ["Hg", "4e", 0.496, 0.1026, 0.8545], ["C", "4e", 0.0166, 0.0041, 0.1257], ["C", "4e", 0.1339, 0.2213, 0.5828], ["Cl", "4e", 0.1115, 0.4641, 0.8551], ["Cl", "4e", 0.2782, 0.7261, 0.5571], ["Cl", "4e", 0.2686, 0.5414, 0.2966], ["Cl", "4e", 0.4049, 0.0478, 0.269], ["Cl", "4e", 0.4351, 0.2452, 0.5199]], "relaxed_in": "r²SCAN+rVV10", "starting_structure": "a calculated one from the Materials Project"}, "values": {"sites": {"N": {"Vzz_1e21_V_per_m2": 1.87, "asymmetry": 0.93, "isotope": "14N", "quadrupole_coupling_size_MHz": 0.926, "highest_NQR_line_MHz": 0.909}, "H1": {"Vzz_1e21_V_per_m2": 2.67, "asymmetry": 0.08, "isotope": "2H", "quadrupole_coupling_size_MHz": 0.184, "highest_NQR_line_MHz": 0.142}, "H2": {"Vzz_1e21_V_per_m2": 2.65, "asymmetry": 0.08, "isotope": "2H", "quadrupole_coupling_size_MHz": 0.183, "highest_NQR_line_MHz": 0.141}, "H3": {"Vzz_1e21_V_per_m2": 2.6, "asymmetry": 0.09, "isotope": "2H", "quadrupole_coupling_size_MHz": 0.18, "highest_NQR_line_MHz": 0.139}, "H4": {"Vzz_1e21_V_per_m2": 2.79, "asymmetry": 0.04, "isotope": "2H", "quadrupole_coupling_size_MHz": 0.193, "highest_NQR_line_MHz": 0.147}, "H5": {"Vzz_1e21_V_per_m2": 2.6, "asymmetry": 0.09, "isotope": "2H", "quadrupole_coupling_size_MHz": 0.179, "highest_NQR_line_MHz": 0.139}, "H6": {"Vzz_1e21_V_per_m2": 2.62, "asymmetry": 0.08, "isotope": "2H", "quadrupole_coupling_size_MHz": 0.181, "highest_NQR_line_MHz": 0.14}, "H7": {"Vzz_1e21_V_per_m2": 2.59, "asymmetry": 0.08, "isotope": "2H", "quadrupole_coupling_size_MHz": 0.179, "highest_NQR_line_MHz": 0.138}, "H8": {"Vzz_1e21_V_per_m2": 2.64, "asymmetry": 0.04, "isotope": "2H", "quadrupole_coupling_size_MHz": 0.182, "highest_NQR_line_MHz": 0.138}, "Hg1": {"Vzz_1e21_V_per_m2": -40.1, "asymmetry": 0.26, "Vzz_axis": "towards a neighbouring Cl", "isotope": "201Hg", "quadrupole_coupling_size_MHz": 375, "highest_NQR_line_MHz": 190}, "Hg2": {"Vzz_1e21_V_per_m2": -38.2, "asymmetry": 0.12, "Vzz_axis": "towards a neighbouring Cl", "isotope": "201Hg", "quadrupole_coupling_size_MHz": 358, "highest_NQR_line_MHz": 179}, "C1": {"Vzz_1e21_V_per_m2": 4.18, "asymmetry": 0.05}, "C2": {"Vzz_1e21_V_per_m2": 4.07, "asymmetry": 0.08}, "Cl1": {"Vzz_1e21_V_per_m2": 19.2, "asymmetry": 0.12, "isotope": "35Cl", "quadrupole_coupling_size_MHz": 38.0, "highest_NQR_line_MHz": 19.1}, "Cl2": {"Vzz_1e21_V_per_m2": 17.8, "asymmetry": 0.28, "isotope": "35Cl", "quadrupole_coupling_size_MHz": 35.2, "highest_NQR_line_MHz": 17.8}, "Cl3": {"Vzz_1e21_V_per_m2": 17.9, "asymmetry": 0.46, "isotope": "35Cl", "quadrupole_coupling_size_MHz": 35.3, "highest_NQR_line_MHz": 18.3}, "Cl4": {"Vzz_1e21_V_per_m2": 6.28, "asymmetry": 0.95, "isotope": "35Cl", "quadrupole_coupling_size_MHz": 12.4, "highest_NQR_line_MHz": 7.09}, "Cl5": {"Vzz_1e21_V_per_m2": 15.9, "asymmetry": 0.37, "isotope": "35Cl", "quadrupole_coupling_size_MHz": 31.3, "highest_NQR_line_MHz": 16.0}}}, "ground_state": {"method": "r²SCAN+rVV10", "program": "dft", "energy_above_hull_meV_per_atom": 42, "magnetic_order": "none"}, "notes_on_the_results": {"notes": ["We haven't compared a gradient at Hg1 and Hg2 with measurement, so the known error doesn't cover it.", "Where the asymmetry is near 1, Vzz's sign and axis say little."]}, "run_times": {"this_property": ["r²SCAN+rVV10 single point with electric field gradients (72 atoms, 36 k-points): 39 s on 4 vCPUs (Intel Xeon)."]}}